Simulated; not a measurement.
{"formula": "VTeF2", "space_group": "P2/c", "property": "altermagnetism and spin splitting", "method": {"name": "r²SCAN+U+rVV10 (U = 1 eV on V)", "program": "dft", "known_error": "Its classing of a given order agreed with a second analysis for all 137 antiferromagnets in our tests, so it is as sure as the calculated order and structure."}, "notes": ["The values leave out spin–orbit coupling.", "The remaining notes are on the crystal's structure and ground state.", "r²SCAN+U+rVV10 can choose the wrong magnetic order, or give one to a crystal that really has none.", "With a U, an order of the d orbitals can distort a crystal far more than it really does."], "caution": "The crystal's structure or ground state is in some doubt; see the notes after the results.", "values": {"is_altermagnet": false, "largest_spin_moment_within_a_sphere_μB": 2.24}, "structure": {"cell": {"a": 8.211, "b": 3.097, "c": 5.831, "beta": 95.02}, "sites": [["V", "2e", 0, 0.2456, 0.25], ["Te", "2f", 0.5, 0.0088, 0.25], ["F", "4g", 0.1151, 0.2557, 0.9398]], "relaxed_in": "r²SCAN+U+rVV10 (U = 1 eV on V)", "starting_structure": "a calculated one from the Alexandria database"}, "ground_state": {"method": "r²SCAN+U+rVV10", "program": "dft", "energy_above_hull_meV_per_atom": 147, "magnetic_order": "antiferromagnetic"}, "notes_on_the_results": {"notes": ["In the calculated order, spins are opposed in all of the V–V pairs at 3.10 Å and in all at 3.29 Å. The real crystal's pattern can be another.", "It isn't an altermagnet, since a translation takes one spin's atoms to the other's, which makes the two spins' bands the same at every k-point. None of the orders that were searched is one.", "The remaining notes are on the crystal's structure and ground state.", "The crystal's relaxation began in space group R-3m with 4 atoms in the primitive cell, and didn't keep that symmetry.", "The crystal comes out as a metal with its U, which suits insulators: a U favours moments, and an order of charges or orbitals that would open a gap can be missed."]}}